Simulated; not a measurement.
{"formula": "NaCaFeF6", "space_group": "P321", "property": "magnetic ground state among collinear orders", "method": {"name": "r²SCAN+U (U = 2.5 eV on Fe)", "program": "dft", "known_error": "On oxides and halides with a U in our tests, it told rightly whether a magnet has a net moment or is an antiferromagnet in 158 of 184, missed measured ordered moments by 0.3 μB on average, and gave an order to 10 of 11 that really have none. Its competing phases and elements may have used any of our builds. Put on one zero, their energies agreed within 0.13 meV per atom in nine of ten, but about one magnetic run in fifty ended in another state."}, "notes": ["The moments are spins alone, and a site's is that within a sphere whose radius is about 0.4 of its atom's shortest bond.", "A label such as Fe1 counts that element's sites, in the structure's order.", "In our tests on five chlorides and bromides, the gap in r²SCAN with a U was up to 1.5 eV too narrow. We have tested no fluoride, whose gap may be several eV too narrow."], "caution": "Some of these results are doubtful; see the notes after them.", "values": {"magnetic_order": "ferromagnetic", "kind_of_order_is_decided_in_this_method": false, "net_moment_μB_per_formula_unit": 5.0, "magnetisation_T": 0.47, "site_moments_μB": {"Fe1": 4.1, "Fe2": 4.1, "F1": 0.09, "F2": 0.09, "F3": 0.09}, "list_of_orders": [{"order": "spins opposed in all of the Fe1–Fe1 pairs at 5.13 Å, none of the Fe2–Fe2 pairs at 5.27 Å and half of the Fe1–Fe2 pairs at 5.87 Å", "energy_meV_per_magnetic_atom": -0.1}, {"order": "spins opposed in all of the Fe1–Fe1 pairs at 5.13 Å, 1/3 of the Fe2–Fe2 pairs at 5.27 Å and half of the Fe1–Fe2 pairs at 5.87 Å", "energy_meV_per_magnetic_atom": 0.0}, {"order": "spins opposed in all of the Fe1–Fe1 pairs at 5.13 Å, all of the Fe2–Fe2 pairs at 5.27 Å and half of the Fe1–Fe2 pairs at 5.87 Å", "energy_meV_per_magnetic_atom": 0.0}, {"order": "parallel spins", "energy_meV_per_magnetic_atom": 0}]}, "structure": {"cell": {"a": 9.135, "c": 5.133}, "sites": [["Na", "3e", 0.2887, 0, 0], ["Ca", "3f", 0.6289, 0, 0.5], ["Fe", "1b", 0, 0, 0.5], ["Fe", "2d", "1/3", "2/3", -0.0032], ["F", "6g", 0.0846, 0.8812, 0.2898], ["F", "6g", 0.1335, 0.5482, 0.2148], ["F", "6g", 0.2235, 0.7569, 0.7781]], "relaxed_in": "r²SCAN+U (U = 2.5 eV on Fe)", "starting_structure": "a guess, made by putting other elements into another crystal's structure, and relaxing or resizing it with learned potentials"}, "ground_state": {"method": "r²SCAN+U", "program": "dft", "energy_above_hull_meV_per_atom": 4}, "notes_on_the_results": {"notes": ["By their coarse meshes of k-points, the list's energies can be several meV off.", "The lowest orders that were compared lie within 1 meV per magnetic atom of each other, so in this method the crystal would order only below about 10 K, if at all, unless other pairs of spins couple more strongly.", "The magnetic order is undecided, since the lowest states are too close to rank with confidence. One of them has opposed spins and no net moment, and the values are for another.", "No state is clearly lower than this one, of those found from 11 collinear starts. The list's distances and energies, per Fe, are from rougher runs with fewer k-points, on the structure relaxed from parallel spins. With the full k-points, and relaxed only where that promised a gain, the best other state lies 0.1 meV per Fe lower. That is so slight that parallel spins are shown by convention. The list leaves out further states, from 0.0 up."]}}